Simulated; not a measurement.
{"formula": "Cs3Sb2Br9", "space_group": "P-3m1", "property": "band gap under pressure", "method": {"name": "r²SCAN+rVV10, from cells of slightly less and more volume with the shape and atoms relaxed, at 0 K", "program": "dft", "known_error": "In our tests of r²SCAN on nine mostly stiff crystals without moments, the gap's dE/d ln V was on average 1.0 eV from the measured one and its dE/dP 7 meV per GPa, though a soft crystal's error per GPa can be many times that."}, "notes": ["The slopes leave out spin–orbit coupling, which can change them.", "The remaining notes are on the crystal's structure and ground state.", "The gap of a halide in r²SCAN+rVV10 is typically 25 to 35% too narrow, by our tests.", "With spin–orbit coupling a gap in r²SCAN+rVV10 is usually too narrow, so it needn't be nearer the real one than the gap without."], "structure": {"cell": {"a": 7.829, "c": 9.668}, "sites": [["Cs", "1a", 0, 0, 0], ["Cs", "2d", "1/3", "2/3", 0.3305], ["Sb", "2d", "1/3", "2/3", 0.8087], ["Br", "3e", 0.5, 0, 0], ["Br", "6i", 0.1676, 0.8324, 0.6602]], "relaxed_in": "r²SCAN+rVV10", "starting_structure": "a measured one from the Crystallography Open Database"}, "values": {"gap_slope_with_pressure_meV_per_GPa": -124, "gap_slope_with_log_volume_eV": 1.95, "least_direct_gap_slope_with_log_volume_eV": 1.95, "hydrostatic_bulk_modulus_GPa": 15.7}, "measured": ["The measured bulk modulus is 13.1 ± 0.7 GPa, by x-ray diffraction under pressure, on a powder (Samanta et al., arXiv:2112.13086, 2021).", "A bulk modulus that is fitted to volumes under pressure depends on how fast the fit lets it rise with pressure, and can be off by several per cent. At room temperature it also tends to lie below its value at 0 K.", "Measured: bulk modulus 13.1 GPa (trigonal layered halide perovskite, powder, high-pressure synchrotron XRD)."], "ground_state": {"method": "r²SCAN+rVV10", "program": "dft", "energy_above_hull_meV_per_atom": 0, "band_gap_eV": 2.01, "band_gap_with_spin_orbit_eV": 1.89, "magnetic_order": "none"}, "notes_on_the_results": {"notes": ["With 2% less and more volume (steps of 0.02 in ln V), and the shape and atoms relaxed, the pressure changes by +0.34 and −0.29 GPa, which is a bulk modulus of 15.7 GPa. Each 1% of volume changes a by 0.37% and c by 0.25%.", "The r²SCAN+rVV10 gap changes by −39 meV when squeezed and by +39 meV when stretched, so dE/d ln V is 1.95 eV and dE/dP is −124.4 meV per GPa.", "The gap stays direct, so the least direct gap has nearly the same slope."]}, "run_times": {"this_property": ["r²SCAN+rVV10 relaxation in a fixed cell, 5 runs (14 atoms, 100 k-points): from 9 s (1 step) to 20 s (5 steps) on 16 vCPUs (AMD EPYC), summing to 81 s.", "r²SCAN+rVV10 single point with band energies, 3 runs (14 atoms, 18 k-points, bands at 14 k-points): 13 to 21 s each on 4 vCPUs (AMD EPYC), summing to 54 s.", "Together these used 25 vCPU-minutes."]}}